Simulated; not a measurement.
{"step": "CH3N* → CH2N* + H*", "face": "C49-TiSi₂(021)", "about": "Part of a network of reactions for the thermal atomic layer deposition of TiSi2 on itself. The slab was cut from the crystal at rev-vdW-DF2's lattice (a = 3.537, b = 13.585, c = 3.572 Å), and is 8.6 Å thick, with its lowest 56% of atoms held and Si outermost. In rev-vdW-DF2 it had the lowest surface energy, by only 0.1%, of 34 endings of 9 low-index faces that aren't polar, each in its smallest cell, at chemical potentials midway between those of the film's equilibria with its two neighbouring solids. In rev-vdW-DF2's tests of this slab with Cl, CO and an adatom, a finer k-mesh than the energies' moved an energy of adsorption by up to 0.010 eV (0.7%), a wider cell (where the site was the same) by 0.01 eV (0.8%), and more held layers by 0.04 eV (3.3%), where the percentages are of those energies' mean size. By rev-vdW-DF2's static energies this ending would take up more Si even at the film's Si-poor limit, so a lone fragment here binds to a face that would probably be partly covered. The solid TiSi2 of a cycle's reactions is the usual form, against which this one's static energy is -0.015 eV an atom in rev-vdW-DF2. The film is taken to be this form of the crystal, though it may grow in another, or be amorphous.", "method": "Plane-wave PAW DFT in our DFT code. rev-vdW-DF2 made the structures and vibrations, from starts that learned potentials proposed, and r²SCAN+rVV10, optB88-vdW and RPBE are single points on those structures. optB88-vdW is close kin to rev-vdW-DF2, so their agreement shows little, and RPBE has no dispersion, so it binds large fragments too weakly. A star marks what is adsorbed. Each fragment is alone in its cell on a clean face, where a film that grows is crowded and rough. Energies are electronic, with no zero-point energy unless they say so. The slab is Ti30Si60, with its lowest 50 atoms held, in a cell of 1.36 nm² by 25 Å, with a dipole correction. Its k-mesh is 2×2 shifted for structures and 3×3 for energies, which are extrapolated from a Gaussian smearing of 0.2 eV. Each energy had a search for lower electronic states. rev-vdW-DF2's also tested for a magnet, and the other methods have spin only where it found one. Wavenumbers are with the slab held still, so by the reduced mass the stretch of a bond to one of its atoms is too low, by up to about half where that atom is much the lighter. Reactants and products are each at their lowest found, and apart, from runs that aren't among those timed here. Atoms count as bonded within 1.22 times the sum of their covalent radii plus 0.1 Å, and hollows of different stacking aren't told apart.", "search": "The learned potential PET-MAD began 18 scans and 40 guesses with the bonds half made, and refined the lowest, which it also tried at 24 other places. Another learned potential climbed from 32 copies of the lowest tops. DFT tried 2 of the lowest paths, and a lower one may exist. Moves between sites and conformers are taken to be faster than the step. One calculator jumped between all these structures, which is the likely cause of any warning on its trajectory's energy.", "known_errors": ["Against 15 barriers of small molecules on Ru, Rh, Ir and NiAl, derived from measurements (three are those of functionals that match molecular beams, one of them RPBE), the mean absolute error was 0.41 eV (46% of the mean size) in rev-vdW-DF2, 0.50 (55%) in r²SCAN+rVV10, 0.35 (39%) in optB88-vdW and 0.16 (18%) in RPBE. On average rev-vdW-DF2 put the 7 from the gas 0.56 eV (77%) too low, the 5 splittings on the surface 0.29 eV (31%) too low and the 3 recombinations 0.28 eV (22%) too high. In rev-vdW-DF2, 29 differences between them of over 0.2 eV (0.87 on average) were 58% off, and 86% had the right sign. So rev-vdW-DF2 missed our pass mark (0.2 eV and 25%, with differences under 50% off and 85% right in sign). RPBE met it. Trends between faces are barely tested. No measured case had a halogen, a precursor or a large ligand, or was on Mo or a silicide.", "A random 162 steps were searched again on PET-MAD alone, about three times as hard and from another seed. In rev-vdW-DF2 its top was over 0.1 eV lower (about 14% of a typical barrier) in 24, and that much higher in 11. Only 10 of the lower ones were converged saddles that lead to the products, and those were at most 0.5 eV lower.", "As a test of the program alone, VASP made r²SCAN+rVV10 single points on the same structures for 1099 steps of smaller fragments without spin. Its barriers differed from our DFT code's by a mean 0.004 eV (0.6% of their mean size), and by at most 0.03."], "outcome": "The top is a saddle that was converged on DFT's forces, with a negative curvature along its mode. DFT relaxations from its two sides gave the structures before and after it. Those could stop at 0.05 eV/Å, so either may be a shelf and no true minimum.", "top_above_the_reactants_eV": {"rev-vdW-DF2": 0.92, "r²SCAN+rVV10": 0.95, "optB88-vdW": 0.99, "RPBE": 1.07, "range": "0.15 eV, 15% of their mean size (0.07 eV without RPBE)"}, "reaction_energy_eV": {"rev-vdW-DF2": 0.24, "r²SCAN+rVV10": 0.19, "optB88-vdW": 0.31, "RPBE": 0.41, "range": "0.22 eV, 77% of their mean size (0.12 eV without RPBE)", "signs": "agree"}, "rates": {"about": "By transition-state theory, at kT/h over the highest in free energy of the top and the two sides, with no tunnelling, diffusion or count of equivalent paths. Where two fragments meet, a constant is per site, and is to be multiplied by both coverages. The adsorbate's atoms vibrate harmonically on a rigid slab, with imaginary modes and those under 50 cm⁻¹ raised to that, which understates the entropy of what is loosely bound.", "°C": [200, 300, 400], "forward": {"rev-vdW-DF2_zero_point_change_to_the_top_eV": -0.16, "rev-vdW-DF2_prefactor_over_the_top_at_300_°C_per_s": "2.9e+12", "log10_rate_constant_per_s": {"rev-vdW-DF2": [4.4, 5.8, 6.9], "r²SCAN+rVV10": [4.0, 5.5, 6.6], "optB88-vdW": [3.7, 5.2, 6.3], "RPBE": [2.8, 4.5, 5.7], "range": [1.6, 1.3, 1.2], "range_without_RPBE": [0.7, 0.6, 0.6]}}, "backward": {"rev-vdW-DF2_zero_point_change_to_the_top_eV": -0.03, "rev-vdW-DF2_prefactor_over_the_top_at_300_°C_per_s": "7.9e+12", "log10_rate_constant_per_s": {"rev-vdW-DF2": [5.9, 7.2, 8.0], "r²SCAN+rVV10": [5.0, 6.4, 7.4], "optB88-vdW": [5.9, 7.1, 8.0], "RPBE": [6.1, 7.3, 8.2], "range": [1.1, 0.9, 0.8], "range_without_RPBE": [0.9, 0.8, 0.6]}}}, "in_rev-vdW-DF2": {"apart": {"CH3N*": "N to 1 Si and 2 Ti", "CH2N*": "C to 1 Si and 1 Ti; N to 1 Si and 2 Ti", "H*": "H to 1 Si"}, "along_the_path": {"before": {"eV_against_the_top_on_the_structures_mesh": -0.9, "parting_C1–H4_Å": 1.1, "bonded": "N to 1 Si and 2 Ti"}, "top": {"eV_against_the_top_on_the_structures_mesh": 0.0, "parting_C1–H4_Å": 1.67, "bonded": "C to 1 Ti; H to 1 Si and 1 Ti; N to 1 Si and 2 Ti"}, "after": {"eV_against_the_top_on_the_structures_mesh": -0.06, "parting_C1–H4_Å": 2.19, "bonded": "H to 1 Si and 1 Ti; N to 1 Si and 2 Ti"}}, "at_the_top": {"bonds_to_the_slab_Å": {"C1–Ti(s)": [2.49], "H4–Si(s)": [1.74], "H4–Ti(s)": [1.96], "N5–Si(s)": [1.79], "N5–Ti(s)": [2.13, 2.26]}, "own_bonds_Å": {"C1–H2": 1.1, "C1–H3": 1.1, "C1–N5": 1.36}, "bader_charge_e": -1.51, "bader_charges_e": {"C1": 0.36, "H2": 0.06, "H3": 0.05, "H4": -0.36, "N5": -1.63}, "work_function_eV": {"clean": 4.95, "with_it": 4.61}, "d_band_centre_of_the_bonded_atoms_when_clean_eV": 1.01, "largest_move_of_a_slab_atom_Å": 0.43, "wavenumbers_cm-1": "664i 191 303 340 400 503 619 897 1013 1124 1239 1270 1435 2959 3048", "structure_Å": "C1 0.00 0.00 1.34; H2 -0.91 -0.46 1.74; H3 0.86 0.02 2.01; H4 0.14 -1.45 0.53; N5 -0.16 1.00 0.43; Ti(s) 0.91 -0.42 -0.94; Si(s) -0.74 -2.57 -0.46; Ti(s) -1.58 1.74 -0.98; Si(s) 1.06 2.27 0.09"}}, "run_times": ["a search for a fragment's poses with the learned potential PET-MAD (95 atoms): 264 s on 16 vCPUs (AMD EPYC).", "a search for a step's saddles with the learned potential PET-MAD (95 atoms): 1,144 s on 16 vCPUs (Intel Xeon).", "rev-vdW-DF2 search for a saddle and its ends in our DFT code, with the learned potential PET-MAD choosing the steps (95 atoms): 866 s on 16 vCPUs (Intel Xeon).", "rev-vdW-DF2 relaxation of a slab in our DFT code (90 atoms): 52 s on 16 vCPUs (Intel Xeon).", "rev-vdW-DF2 single point on a slab in our DFT code, with a search for lower electronic states, 3 runs (90 to 95 atoms): 31 to 283 s each on 16 vCPUs (AMD EPYC, Intel Xeon).", "r²SCAN+rVV10 single point on a slab in our DFT code, with a search for lower electronic states, 2 runs (90 to 95 atoms): 119 to 144 s each on 16 vCPUs (AMD EPYC).", "optB88-vdW single point on a slab in our DFT code, with a search for lower electronic states, 2 runs (90 to 95 atoms): 33 to 77 s each on 16 vCPUs (AMD EPYC, Intel Xeon).", "RPBE single point on a slab in our DFT code, with a search for lower electronic states, 2 runs (90 to 95 atoms): 44 to 47 s each on 16 vCPUs (AMD EPYC).", "searches for saddles and their ends with a learned potential, and not DFT (95 atoms): 18 s on one shared H100.", "rev-vdW-DF2 force constants of an adsorbate by finite differences in our DFT code (95 atoms): 403 s on 16 vCPUs (AMD EPYC)."]}